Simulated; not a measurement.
{"formula": "Na6TlF12", "space_group": "R-3", "property": "effective masses", "method": {"name": "r²SCAN without spin–orbit coupling or phonons, as the bare bands' conductivity masses, averaged over each edge's carriers at 300 K", "program": "The DFT code and BoltzTraP2 26.3.1"}, "notes": ["A carrier's mass is the harmonic mean over directions.", "The distance to the next band is the least at one k-point, among the states within 0.1 eV of the edge.", "A density-of-states mass is that of one band with both spins which would hold as many carriers.", "Spin–orbit coupling on its heavy atoms can change the masses markedly.", "The moments are held in their order, which a real crystal may have lost at 300 K. Another order, even of nearly the same energy, can halve or double a heavy mass.", "Coordinates of k are in the reciprocal axes of the conventional cell.", "The remaining notes are on the crystal's structure and ground state.", "Where the moments lie on non-metals, the gap in r²SCAN can be far narrower than a hybrid functional's.", "r²SCAN can choose the wrong magnetic order, or give one to a crystal that really has none."], "caution": "Some of these results are doubtful; see the notes after them.", "values": {"electron_mass_mₑ": 3.6, "electron_masses_by_direction_mₑ": {"in the ab plane": 3.8, "along c": 3.3}, "electron_density_of_states_mass_mₑ": 2.1, "effective_density_of_conduction_states_at_300_K_per_cm3": 7.4e+19, "conduction_bottom_at": "zone-boundary point k = (0, 1, 0.5)", "distance_to_the_next_conduction_band_of_its_spin_eV": 0.33, "distance_to_the_conduction_bottom_of_the_other_spin_eV": 3.48, "hole_mass_mₑ": 6.3, "hole_masses_by_direction_mₑ": {"in the ab plane": 5.2, "along c": 10}, "hole_density_of_states_mass_mₑ": 13, "effective_density_of_valence_states_at_300_K_per_cm3": 1.1e+21, "valence_top_at": "zone-boundary point k = (0, 1, 0.5)", "distance_to_the_next_valence_band_of_its_spin_eV": 0.0, "distance_to_the_valence_top_of_the_other_spin_eV": 0.01}, "structure": {"cell": {"a": 10.139, "c": 9.113}, "sites": [["Na", "18f", 0.0582, 0.4733, 0.3205], ["Tl", "3a", 0, 0, 0], ["F", "18f", 0.0408, 0.2057, 0.8889], ["F", "18f", 0.0823, 0.2466, 0.3871]], "relaxed_in": "r²SCAN", "starting_structure": "a calculated one from the Alexandria database"}, "ground_state": {"method": "r²SCAN", "program": "dft", "energy_above_hull_meV_per_atom": 35, "magnetic_order": "ferromagnetic"}, "notes_on_the_results": {"notes": ["Two bands of one spin meet at the valence top, to within 5 meV.", "The gap of these bands, 1.10 eV, is well under HSE06's, 2.77, so their edges may be other states than the real ones, or have other shapes."], "on_the_method": {"known_error": "We have no test on magnets or on bands as narrow as its electrons' and holes', whose masses depend strongly on the functional, and whose real carriers often hop as small polarons."}}, "run_times": {"this_property": ["r²SCAN single point with band energies, 5 runs (19 atoms, 160 k-points, spin-polarised): from 13 s (bands at 34 k-points) to 56 s (bands at 320 k-points) on 16 vCPUs (Intel Xeon), summing to 2.9 min.", "BoltzTraP2, band interpolation and Boltzmann transport (19 atoms, 8 bands, 322 irreducible k-points): 8 s on 4 vCPUs (Intel Xeon).", "Together these used 47 vCPU-minutes."]}}